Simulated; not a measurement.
{"formula": "CaYON", "space_group": "P4/mmm", "property": "orbital make-up of the electronic states", "method": {"name": "r²SCAN, with Löwdin's projections of the states", "program": "our DFT code", "known_error": "In our tests on 61 crystals, our DFT code and VASP agreed within 0.05 eV on a centre and 1 point on a share nine times in ten, but another choice of orbitals often changes a share by 10 to 60% of itself, and typically moves a centre by 0.1 eV, or by 0.3 for an early metal's d and 0.7 for a metal's p."}, "notes": ["Our DFT code projects the states on free atoms' orbitals, made orthogonal by Löwdin's method, and our own script averages over energy, so counts and shares are approximate.", "A shell's centre is the mean energy of the middle 80% of its filled states, over all its element's atoms, and its marks are the means around their 10% and 90% points. Its count includes its share of the bonds, so a formally empty shell has one too.", "What a shell has below the lowest energy that is counted, as in the 2s bands of N, O and F, is left out, so its count can be short.", "Energies are from the valence-band top, and states are counted down to −12 eV. A shell may have gaps between its marks, so its centre is a mean and needn't be a level. Weight in a distant band can pull a mark far out, and the centre too.", "The shares of the highest filled and the lowest empty state are means over any states that are degenerate with them. Those within 0.3 eV can differ, since a flatter band nearby can outweigh that state.", "The rest of the states lies in shells that aren't named, such as most elements' outer s, or in no orbital, as between the atoms. Most metals' empty p shells aren't projected on, so their neighbours' counts and shares take in part of that weight.", "The empty d shell of Ca is projected on for the shares, and not for the counts.", "The d shells of Ca and Y are wide enough to take in part of the neighbours' states, so their weight in the filled states can be too high.", "The remaining notes are on the crystal's structure and ground state.", "The gap in r²SCAN is typically 20 to 30% too narrow, by our tests."], "values": {"filled_shells": {"Y 4d": {"electrons_per_atom": 1.4, "centre_eV": -2.27, "lower_mark_eV": -4.0, "upper_mark_eV": -1.0}, "O 2p": {"electrons_per_atom": 5.2, "centre_eV": -3.35, "lower_mark_eV": -4.1, "upper_mark_eV": -2.6}, "N 2p": {"electrons_per_atom": 4.4, "centre_eV": -1.57, "lower_mark_eV": -2.6, "upper_mark_eV": -0.8}}, "shares_within_0.3_eV_of_the_valence_band_top_percent": {"N 2p": 88, "Y 4d": 5, "Ca 3d": 3, "O 2p": 1, "the rest": 4}, "shares_within_0.3_eV_of_the_conduction_band_bottom_percent": {"Y 4d": 69, "Ca 3d": 26, "N 2p": 4, "the rest": 1}, "shares_of_the_highest_filled_state_percent": {"N 2p": 95, "O 2p": 1, "the rest": 4}, "shares_of_the_lowest_empty_state_percent": {"Y 4d": 77, "Ca 3d": 22}}, "structure": {"cell": {"a": 3.424, "c": 4.867}, "sites": [["Ca", "1a", 0, 0, 0], ["Y", "1d", 0.5, 0.5, 0.5], ["O", "1c", 0.5, 0.5, 0], ["N", "1b", 0, 0, 0.5]], "relaxed_in": "r²SCAN", "starting_structure": "a calculated one from the Open Quantum Materials Database"}, "ground_state": {"method": "r²SCAN", "program": "our DFT code", "energy_above_hull_meV_per_atom": 51, "magnetic_order": "none"}, "run_times": {"this_property": ["Our DFT code, r²SCAN single point with density of states, 2 runs (4 atoms, 320 k-points, 3,072-point k-mesh for the density of states): 9 to 10 s each on 4 vCPUs (AMD EPYC).", "Of these, the runs added for the analysis of the shells (methods run: r²SCAN) used 36 vCPU-seconds.", "Of these, the runs added for the analysis of the band edges (methods run: r²SCAN) used 40 vCPU-seconds.", "A calculation may also rest on runs that weren't added for it."]}}